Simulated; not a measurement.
{"material": "amorphous Al₉₅Hf₅ oxide", "family": "amorphous high-κ oxides", "design": {"base": "Al", "second": "Hf", "second_percent": 5, "third": null, "third_percent": 0, "fourth": null, "fourth_percent": 0, "nitrogen": 0}, "nominal_atomic_percent": {"Al": 37.62, "Hf": 1.98, "O": 60.4}, "method": "One cell of this glass, which learned potentials quenched from the melt and DFT then relaxed. One cell's values scatter about the glass's. Springs kept the hot anions from pairing. So fast a quench leaves more disorder than a real glass has, and the composition may really crystallise or unmix. VASP then calculated the cells in r²SCAN+rVV10 at one k-point, without spin. A cell counts as relaxed if no force is over 0.15 eV/Å. A learned potential proposes how the ions follow a strain or a field, and directions in which it slides are pinned. That can leave one cell's modulus a fifth too high. The moduli are Voigt's averages, an upper bound. Neighbours are counted within 1.32 times the cation's usual distance to its three nearest anions, and their means are over the cations. The mean bond length averages each kind of bond's median. The formation energy is from the elements' crystals and molecules, whose runs had their own cutoff and k-meshes, with no correction. The electrons' responses are plain r²SCAN's. The spectrum is of independent electrons on a finer mesh, with the empty bands raised by HSE06's shift. Tauc's line is fitted where α is 30,000 to 200,000 per cm, and no gap is given where it ends well below the cells' lowest transitions. The index is at 633 nm, from ε∞ in a finite field, with that spectrum's dispersion.", "check_against_measurements": {"summary": "Against measurements on dense films and bulk glasses of oxides and oxynitrides, this method's mean error, and its root-mean-square error in a change, were: density 1% low and 5% (45 cases); Young's modulus 18% low and 21% (29 cases); index 1% high and 3% (34 cases); dielectric constant κ 3% low and 37% (76 cases); Tauc gap 13% low and 23% (31 cases, and 1 with no value). Over amorphous materials of all sorts, they were 1% high and 2% for 50 bond lengths, and 1% high and 13% for 53 coordination numbers. No formation energy or thermal conductivity was compared.", "properties": {"density": {"bar": "met", "least_change_taken_as_resolved": "12%"}, "Young's modulus": {"bar": "missed, with an error in a change of 21% (23% among films), against a bar of 11% and 64% for predicting no change", "least_change_taken_as_resolved": "26%"}, "refractive index": {"bar": "missed, with an error in a change of 4.1% among films, against a bar of 3.5% and 19% for predicting no change", "least_change_taken_as_resolved": "7%"}, "dielectric constant κ": {"bar": "missed, with an error in a change of 37% (45% among films), against a bar of 15% and 90% for predicting no change", "least_change_taken_as_resolved": "57%"}, "Tauc gap": {"bar": "missed, with an error in a change of 23%, against a bar of 9% and 39% for predicting no change", "least_change_taken_as_resolved": "26%"}, "mean bond length": {"bar": "missed, with an error in a change of 2.7% among films, against a bar of 2% and 22% for predicting no change", "least_change_taken_as_resolved": "4%"}, "mean coordination number": {"bar": "missed, with an error in a change of 13% (15% among films), against a bar of 10% and 69% for predicting no change", "least_change_taken_as_resolved": "17%"}}}, "atoms_in_the_cell": {"Al": 38, "Hf": 2, "O": 61}, "density_g_per_cm3": 3.599, "youngs_modulus_gpa": 178.905, "mean_coordination": 4.675, "mean_bond_length_angstrom": 1.831, "formation_energy_ev_per_atom": -3.276, "static_dielectric_constant": 8.221, "refractive_index": 1.7, "tauc_gap_ev": 5.792, "bulk_modulus_gpa": 138.814, "shear_modulus_gpa": 69.602, "electronic_dielectric_constant": 2.846, "hse06_gap_between_levels_at_gamma_ev": 5.145, "failures": [], "structure_from_the_learned_potential": {"cubic_cell_side_angstrom": 10.293, "positions_angstrom": {"Al": [[1.629, 5.529, 3.052], [3.706, 6.043, 9.496], [0.059, 7.138, 6.417], [9.352, 4.606, 7.79], [5.503, 8.519, 8.875], [1.547, 1.666, 7.206], [8.278, 8.643, 4.854], [3.565, 7.087, 6.686], [3.063, 0.44, 2.607], [6.941, 3.7, 2.801], [9.42, 0.162, 2.527], [2.106, 3.342, 10.107], [1.058, 2.519, 3.803], [5.121, 4.898, 5.024], [1.129, 8.173, 8.651], [3.992, 6.524, 2.354], [8.031, 5.408, 0.318], [7.159, 6.616, 6.876], [6.339, 0.027, 6.107], [4.369, 8.936, 0.984], [9.383, 7.234, 2.36], [3.485, 10.063, 5.502], [6.369, 0.804, 1.995], [1.077, 9.117, 0.787], [9.628, 2.99, 1.328], [8.402, 8.956, 8.087], [6.997, 8.241, 1.775], [0.073, 0.847, 9.469], [4.036, 3.461, 7.474], [1.767, 4.609, 5.97], [7.731, 1.485, 9.559], [3.832, 3.399, 2.396], [4.054, 0.422, 8.345], [5.73, 2.388, 4.767], [7.178, 3.327, 6.945], [5.372, 7.678, 4.467], [0.683, 5.634, 0.26], [1.5, 8.462, 3.694]], "Hf": [[5.473, 3.343, 10.045], [9.221, 1.218, 5.957]], "O": [[6.51, 5.037, 10.013], [0.174, 8.68, 2.406], [6.498, 1.627, 0.475], [8.124, 9.814, 6.554], [5.411, 3.586, 6.391], [4.348, 3.39, 4.14], [5.514, 9.922, 7.632], [7.113, 1.729, 5.897], [5.259, 8.108, 2.581], [8.297, 4.152, 1.693], [8.521, 10.254, 9.232], [3.933, 7.02, 0.658], [1.883, 7.497, 7.226], [3.308, 5.472, 5.966], [0.336, 5.356, 6.774], [9.492, 5.185, 9.528], [6.506, 8.972, 4.936], [2.472, 7.095, 3.225], [7.73, 9.95, 2.005], [4.31, 7.231, 8.301], [6.783, 4.145, 4.487], [4.882, 0.804, 5.218], [0.822, 3.811, 0.961], [0.234, 5.954, 2.068], [4.706, 0.292, 2.045], [8.024, 7.703, 3.329], [9.84, 7.98, 7.941], [6.71, 1.955, 3.249], [2.814, 0.379, 7.023], [0.818, 1.813, 5.388], [8.228, 7.036, 1.005], [5.694, 6.483, 5.946], [9.865, 2.057, 2.864], [4.961, 6.07, 3.721], [7.042, 7.82, 8.184], [4.365, 4.588, 8.754], [2.392, 9.969, 4.098], [9.222, 2.229, 10.096], [9.2, 10.16, 4.306], [3.957, 8.351, 5.483], [4.322, 2.101, 8.537], [1.25, 4.284, 4.265], [2.127, 5.141, 9.621], [2.4, 3.226, 6.847], [9.047, 3.06, 6.939], [0.984, 7.425, 10.28], [1.431, 2.12, 9.026], [6.912, 2.637, 8.546], [0.458, 7.723, 4.841], [4.038, 9.534, 9.598], [3.581, 2.908, 0.631], [2.623, 9.349, 1.598], [5.505, 3.834, 1.809], [8.538, 7.219, 5.942], [1.235, 9.726, 9.378], [6.073, 8.652, 0.292], [0.019, 0.762, 7.537], [7.687, 5.04, 7.368], [3.03, 4.962, 2.205], [0.117, 0.347, 1.019], [2.486, 2.076, 2.849]]}}, "structure_relaxed_by_dft": {"cubic_cell_side_angstrom": 10.286, "positions_angstrom": {"Al": [[1.626, 5.53, 3.058], [3.711, 6.038, 9.49], [0.062, 7.131, 6.41], [9.347, 4.6, 7.785], [5.501, 8.511, 8.872], [1.537, 1.666, 7.2], [8.282, 8.632, 4.852], [3.59, 7.076, 6.669], [3.054, 0.447, 2.595], [6.939, 3.703, 2.808], [9.41, 0.164, 2.526], [2.108, 3.344, 10.096], [1.052, 2.52, 3.803], [5.105, 4.893, 5.023], [1.15, 8.164, 8.638], [3.99, 6.517, 2.358], [8.018, 5.412, 0.312], [7.146, 6.608, 6.874], [6.336, 0.025, 6.103], [4.367, 8.925, 0.989], [9.38, 7.228, 2.361], [3.472, 10.057, 5.492], [6.363, 0.805, 1.998], [1.077, 9.109, 0.781], [9.619, 2.994, 1.324], [8.403, 8.947, 8.084], [6.993, 8.235, 1.772], [0.075, 0.847, 9.466], [4.034, 3.443, 7.476], [1.768, 4.606, 5.967], [7.723, 1.479, 9.546], [3.828, 3.397, 2.394], [4.04, 0.412, 8.343], [5.721, 2.383, 4.767], [7.17, 3.33, 6.93], [5.373, 7.676, 4.455], [0.685, 5.629, 0.258], [1.499, 8.46, 3.688]], "Hf": [[5.474, 3.341, 10.043], [9.21, 1.214, 5.958]], "O": [[6.488, 5.054, 10.01], [0.175, 8.671, 2.402], [6.495, 1.625, 0.476], [8.119, 9.807, 6.555], [5.399, 3.574, 6.384], [4.344, 3.384, 4.135], [5.502, 9.907, 7.624], [7.105, 1.723, 5.896], [5.257, 8.112, 2.581], [8.284, 4.15, 1.685], [8.522, 10.241, 9.235], [3.935, 7.013, 0.662], [1.898, 7.486, 7.208], [3.313, 5.464, 5.943], [0.338, 5.35, 6.769], [9.481, 5.188, 9.519], [6.508, 8.962, 4.936], [2.476, 7.092, 3.234], [7.721, 9.945, 2.008], [4.318, 7.221, 8.293], [6.78, 4.141, 4.5], [4.878, 0.797, 5.215], [0.819, 3.811, 0.951], [0.235, 5.949, 2.068], [4.699, 0.296, 2.043], [8.019, 7.695, 3.328], [9.851, 7.986, 7.926], [6.702, 1.959, 3.249], [2.807, 0.378, 7.015], [0.818, 1.808, 5.386], [8.224, 7.036, 1.004], [5.67, 6.487, 5.954], [9.853, 2.063, 2.861], [4.984, 6.064, 3.71], [7.041, 7.815, 8.178], [4.359, 4.58, 8.745], [2.377, 9.973, 4.092], [9.211, 2.226, 10.089], [9.195, 10.148, 4.301], [3.953, 8.35, 5.466], [4.323, 2.087, 8.538], [1.243, 4.282, 4.268], [2.129, 5.139, 9.61], [2.396, 3.223, 6.847], [9.038, 3.061, 6.922], [0.981, 7.419, 10.271], [1.43, 2.12, 9.021], [6.908, 2.638, 8.536], [0.447, 7.715, 4.828], [4.033, 9.517, 9.594], [3.577, 2.904, 0.633], [2.622, 9.333, 1.602], [5.504, 3.831, 1.809], [8.528, 7.213, 5.946], [1.239, 9.719, 9.37], [6.073, 8.649, 0.291], [0.011, 0.768, 7.54], [7.68, 5.036, 7.365], [3.025, 4.959, 2.212], [0.121, 0.348, 1.023], [2.477, 2.083, 2.844]]}}, "run_times": ["melt and quench on the learned potential PET-MAD-S 1.6 (with VASP's single points, to correct its pressure), 6 runs (101 atoms): 2,754 to 8,887 s each on 4 vCPUs (AMD EPYC, Intel Xeon).", "r²SCAN+rVV10 relaxation in VASP, 6 runs (101 atoms): 248 to 354 s each on 16 vCPUs (AMD EPYC, Intel Xeon).", "r²SCAN response to a field in VASP, 4 runs (101 atoms): 515 to 737 s each on 16 vCPUs (AMD EPYC, Intel Xeon).", "r²SCAN+rVV10 force constants in VASP, 4 runs (101 atoms): 408 to 792 s each on 16 vCPUs (AMD EPYC).", "r²SCAN+rVV10 elastic constants in VASP, 6 runs (101 atoms): 553 to 1,425 s each on 16 vCPUs (AMD EPYC, Intel Xeon).", "HSE06 levels in VASP, 4 runs (101 atoms): 92 to 135 s each on 16 vCPUs (AMD EPYC).", "r²SCAN optical spectrum in VASP, 4 runs (101 atoms): 349 to 609 s each on 16 vCPUs (AMD EPYC, Intel Xeon)."]}